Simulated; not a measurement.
{"formula": "Co2Rh4Ir5", "space_group": "C2/m", "property": "Mössbauer parameters", "of": {"nucleus": "193Ir"}, "method": {"name": "r²SCAN", "program": "dft", "known_error": "These runs use the DFT code's usual PAW data, as the ground state did."}, "notes": ["The hyperfine field rests on the calculated magnetic order, leaves out its orbital and dipolar parts, which can be as large, and isn't given as a value. It has hardly been tested at this nucleus, and may be several times off.", "Spin–orbit coupling is left out, which can move the gradients at and beside Ir. In our tests it moved some heavy elements' by next to nothing, and Bi's in Bi₂Se₃ by over half.", "The gradients are those of the magnetic state, whose order, uneven filling of the orbitals or slight distortion can give a site a gradient or an asymmetry that the structure's symmetry forbids.", "Where the asymmetry is near 1, the signs and Vzz's axis say little.", "The remaining notes are on the crystal's structure and ground state.", "r²SCAN puts the magnetic metals Cr, Fe and Co too low in energy beside many of their compounds, so one that has been made can seem unstable, most of all where that element is among its competing phases.", "r²SCAN can give a metal moments that are too large, or that the real one lacks, and can choose the wrong order."], "structure": {"cell": {"a": 17.52, "b": 2.685, "c": 6.547, "beta": 104.66}, "sites": [["Co", "4i", 0.0898, 0, 0.7283], ["Rh", "4i", 0.181, 0, 0.456], ["Rh", "4i", 0.4563, 0, 0.6333], ["Ir", "2a", 0, 0, 0], ["Ir", "4i", 0.2748, 0, 0.1834], ["Ir", "4i", 0.3643, 0, 0.9142]], "relaxed_in": "r²SCAN", "starting_structure": "a calculated one from the Alexandria database"}, "values": {"sites": {"Ir1": {"isomer_shift_mm_per_s": 0.6, "quadrupole_splitting_mm_per_s": -1.17, "Vzz_1e21_V_per_m2": -7.43, "asymmetry": 0.37, "Vzz_axis": "at 51° to its shortest bond (to Co)", "contact_hyperfine_field_T": null}, "Ir2": {"isomer_shift_mm_per_s": 0.46, "quadrupole_splitting_mm_per_s": 0.45, "Vzz_1e21_V_per_m2": 2.58, "asymmetry": 0.9, "Vzz_axis": "at 28° to its shortest bond (to Ir)", "contact_hyperfine_field_T": null}, "Ir3": {"isomer_shift_mm_per_s": 0.46, "quadrupole_splitting_mm_per_s": -0.47, "Vzz_1e21_V_per_m2": -2.97, "asymmetry": 0.41, "Vzz_axis": "along b (towards a neighbouring Ir)", "contact_hyperfine_field_T": null}}, "mean_isomer_shift_mm_per_s": 0.49}, "ground_state": {"method": "r²SCAN", "program": "dft", "energy_above_hull_meV_per_atom": 43, "magnetic_order": "antiferromagnetic"}, "notes_on_the_results": {"notes": ["The parameters are for atoms at rest. Velocities are for the γ ray of 73 keV. The splitting has the sign of eQVzz, for the ground level's tabulated quadrupole moment Q of +751 mb (Stone, IAEA, INDC(NDS)-0833, 2021). A site's number counts its element's sites in the structure's order.", "At Ir1 the calculation gives a contact hyperfine field of zero.", "At Ir2 the calculation gives a contact hyperfine field of size 20.7 T.", "At Ir3 the calculation gives a contact hyperfine field of size 17.4 T.", "By Löwdin's projections in the DFT code, Ir1's d orbitals hold 7.85 electrons, and dxy + dx²−y² − (dxz + dyz)/2 − dz² is +0.01, with z along the axis of Vzz; Ir2's d orbitals hold 7.88 electrons, and dxy + dx²−y² − (dxz + dyz)/2 − dz² is +0.07, with z along the axis of Vzz; Ir3's d orbitals hold 7.89 electrons, and dxy + dx²−y² − (dxz + dyz)/2 − dz² is +0.02, with z along the axis of Vzz. These counts move charge from anions to cations, so they compare only between sites with like neighbours, and to about 0.03 electron. A positive imbalance makes Vzz more positive, but uneven p orbitals, which aren't counted, often outweigh it.", "The isomer shift is against Ir metal, from the density at the nucleus by a straight line that is fitted to the measured shifts of 7 sites. So few sites make the known error itself unsure, and five of them are complex ions, which we calculated in salts of our own choice."]}, "run_times": {"this_property": ["r²SCAN single point with electric field gradients (22 atoms, 720 k-points, spin-polarised): 15 min on 16 vCPUs (Intel Xeon).", "r²SCAN single point with electric field gradients on a coarser k-mesh as a check (22 atoms, 400 k-points, spin-polarised): 5.9 min on 16 vCPUs (Intel Xeon).", "r²SCAN single point (22 atoms, 360 k-points, spin-polarised): 2.7 min on 16 vCPUs (Intel Xeon).", "Together these used 6.2 vCPU-hours."]}}